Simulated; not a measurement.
{"material": "amorphous Al₃₀Si₃₀Y₂₆P₁₄ oxide", "nominal_atomic_percent": {"Al": 10.75, "O": 64.16, "P": 5.02, "Si": 10.75, "Y": 9.32}, "how_its_cells_were_made": "The learned potential PET-MAD-S 1.6 cooled 6 melts of about 101 atoms (starting temperature 3800 to 4400 K) at 84 to 97 K/ps, with its pressure corrected to DFT's, to 45% of their starting temperature, and then to 300 K in a few ps. VASP, in r²SCAN+rVV10 without spin, then relaxed each glass's atoms and volume at 0 K. Springs kept the hot anions from pairing. So fast a quench leaves more disorder than a real glass has, and the composition may really crystallise or unmix.", "cell": "Number 3 of 6. One cell's values scatter about the glass's.", "atoms_in_the_cell": {"Al": 12, "O": 66, "P": 5, "Si": 11, "Y": 9}, "structure": {"method": "A learned potential's quench, last relaxed in r²SCAN+rVV10 by our DFT code.", "cubic_cell_side_angstrom": 11.014, "positions_angstrom": {"Al": [[4.15, 10.98, 3.47], [1.04, 8.24, 4.58], [8.66, 10.04, 8.29], [3.56, 8.89, 7.65], [1.68, 4.03, 3.05], [1.95, 4.72, 6.01], [2.23, 5.64, 0.89], [4.39, 0.84, 7.93], [8.31, 5.49, 7.06], [5.12, 8.29, 4.81], [4.45, 3.63, 9.35], [5.94, 2.68, 6.44]], "O": [[10.53, 7.64, 0.52], [2.72, 7.82, 4.43], [9.75, 2.97, 4.76], [10.13, 9.27, 7.66], [8.81, 10.9, 9.85], [9.45, 4.4, 7.78], [8.36, 5.55, 5.24], [0.8, 9.97, 4.51], [7.36, 1.88, 5.54], [5.25, 3.37, 4.93], [0.42, 5.48, 1.57], [8.92, 6.29, 2.08], [8.97, 3.5, 2.38], [3.0, 10.12, 2.31], [0.42, 7.66, 6.14], [0.89, 0.86, 6.19], [8.41, 9.04, 3.01], [7.45, 10.24, 5.15], [7.89, 1.35, 0.61], [9.44, 6.9, 7.48], [3.28, 9.73, 10.85], [6.4, 0.57, 9.71], [4.97, 1.42, 3.05], [5.01, 8.24, 6.62], [3.97, 5.74, 0.57], [4.65, 8.42, 1.39], [2.1, 1.34, 0.9], [3.93, 5.12, 8.66], [9.51, 5.19, 10.73], [0.21, 7.71, 3.14], [9.77, 0.87, 2.86], [8.26, 0.41, 7.3], [6.61, 5.59, 1.09], [2.74, 7.56, 8.35], [4.36, 10.21, 8.48], [7.03, 4.02, 6.86], [9.28, 8.42, 5.45], [6.87, 7.76, 4.59], [1.73, 5.77, 10.13], [2.22, 3.02, 6.34], [2.98, 3.05, 3.65], [7.3, 9.02, 7.99], [2.61, 1.17, 7.91], [5.15, 3.97, 2.37], [4.97, 2.54, 8.03], [0.91, 4.86, 4.58], [4.89, 6.75, 3.82], [2.8, 0.49, 4.47], [5.54, 0.67, 6.54], [6.81, 6.48, 7.21], [2.26, 3.81, 1.2], [5.41, 7.74, 9.18], [7.27, 9.13, 0.59], [0.12, 9.91, 1.55], [3.43, 5.47, 5.41], [0.32, 2.46, 7.9], [8.21, 2.4, 9.45], [5.13, 9.72, 3.97], [5.6, 3.76, 10.73], [3.05, 2.81, 10.09], [0.58, 2.87, 10.61], [1.52, 5.31, 7.63], [0.43, 2.73, 2.87], [2.61, 5.65, 2.78], [2.55, 9.71, 6.49], [2.08, 8.02, 1.29]], "P": [[10.08, 8.04, 6.74], [1.54, 1.93, 7.15], [3.29, 9.08, 1.18], [1.98, 2.66, 0.17], [7.77, 1.09, 10.1]], "Si": [[7.1, 0.41, 6.12], [8.03, 8.89, 4.54], [1.85, 10.71, 5.51], [2.6, 6.02, 8.72], [0.45, 8.34, 1.67], [6.2, 7.84, 7.8], [3.3, 6.36, 4.04], [10.06, 6.11, 0.94], [5.19, 4.81, 0.95], [9.86, 2.43, 3.23], [4.55, 2.91, 3.48]], "Y": [[6.15, 5.42, 5.28], [0.04, 4.44, 9.18], [7.93, 3.8, 0.46], [5.49, 9.53, 10.32], [8.9, 10.4, 1.36], [6.84, 7.6, 2.0], [9.11, 2.56, 6.81], [9.86, 5.23, 3.83], [1.11, 0.56, 2.67]]}}, "density": {"method": "The volume that VASP's r²SCAN+rVV10 gave after the learned potential's quench.", "known_error": "It was 4% from the measured density (root mean square) in 45 oxide glasses and dense films.", "g_per_cm3": 3.29}, "thermal_conductivity": {"method": "Calculated by the harmonic theory of Allen and Feldman, in r²SCAN+rVV10 without spin, by our plane-wave PAW DFT code. That relaxed the cell's atoms again at its volume, to 0.003 eV/Å, and found its force constants by perturbation theory, at 500 eV and Γ. They were interpolated to 4×4×4 wavevectors, with the long-ranged forces of the Born charges. A mode's diffusivity sums its couplings to the others by the heat flux, and we gave that sum's delta function a Gaussian's standard deviation of 1.4 meV, which is four spacings of the lower half of the modes. The modes have Bose–Einstein statistics, and the structure is frozen at every temperature. Anharmonicity, the long free paths of sound waves, any electrons' heat and a film's interfaces are left out.", "known_error": "It usually reads low, and it failed its check on films. For about 55 bulk oxide glasses at room temperature, it gave a median 0.8 of the measured value, and 0.65 to 1.1 for eight in ten. About a quarter of those were measured as diffusivities, which we multiplied by our own heat capacities. For 19 oxide and nitride films the median was 0.8 too, but that range was 0.5 to 1.6, and it predicted the changes between one laboratory's films no better than assuming none. In–Zn and In–Ga–Zn oxides read 0.45 to 0.75, and no oxide of Hf or Zr could be checked. Other temperatures are nearly unchecked, and the cold values can be much lower still, as Si₃N₄'s was at 100 K.", "at_300_k_w_per_m_k": 0.788, "along_x_y_and_z_at_300_k_w_per_m_k": [0.689, 0.921, 0.753], "by_temperature_w_per_m_k": {"100 K": 0.406, "150 K": 0.555, "200 K": 0.659, "250 K": 0.733, "300 K": 0.788, "400 K": 0.86, "500 K": 0.903, "600 K": 0.93}}, "dielectric_response": {"method": "Perturbation theory in r²SCAN+rVV10 by our DFT code, on a shifted 2×2×2 mesh, with the ions' part from the harmonic modes at Γ. One soft mode can dominate that part in a cell.", "known_error": "These weren't themselves checked against measurements. In 356 oxide cells both constants were a median 2% above those of a method in VASP, whose static constant erred by about 25% against measured oxides. That one was 1.6 to 1.8 times too high for five of nine films with much La or Zr, and only 0.4 to 0.6 of the four highest measured constants, those of Nb₂O₅, SrTa₂O₆, LaLuO₃ and a bismuth borate.", "electronic_dielectric_constant": 2.73, "static_dielectric_constant": 8.09, "mean_born_charges_e": {"Al": 2.83, "O": -1.79, "P": 3.5, "Si": 3.13, "Y": 3.62}}, "run_times": ["r²SCAN+rVV10 relaxation, perturbation theory with a field and Allen–Feldman sums in our DFT code (103 atoms): 443 s on 16 vCPUs (AMD EPYC)."]}